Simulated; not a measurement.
{"formula": "GaZr2Te4", "space_group": "P2/m", "property": "optical response and colour of a metal", "method": {"name": "r²SCAN+rVV10", "program": "dft", "known_error": "In our tests on 21 metals, its reflectance near 633 nm missed the measured one by 4 percentage points in the median, but by 19 to 28 in copper, TiN and AuAl₂, and in an earlier test by 38 in VN."}, "notes": ["The spectrum is that of independent particles, without local fields or spin–orbit coupling. The free electrons' damping isn't calculated, but taken as 0.1 eV. The transitions between bands are smeared by 0.1 eV, and their lifetimes, which would smooth peaks and dips, are left out.", "A reflectance is a flat surface's at normal incidence, and the colour is that of its mirror reflection in daylight. They and ε are means over polarisations. The film is free-standing and has that mean ε, and the sunlight is AM1.5G. The sphere is far smaller than the wavelength, and a value for a range is a mean over photon energy. The dip is the lowest clear local minimum from 390 to 750 nm, and its place is only rough.", "The lowest plasmon is taken as the first energy at which ε₁ rises through zero with an ε₂ under 2, or under 5 if that zero is sharp. The strongest peak of energy loss can lie far higher. Over 8 eV ε₁ often grazes zero, so the plasmon can be many eV wide, and another zero could have counted. Its energy hasn't been tested against measurement."], "values": {"unscreened_plasma_energy_of_free_electrons_eV": 2.82, "least_unscreened_plasma_energy_over_polarisations_eV": 1.65, "polarisation_of_plasmon_and_onset": "in the direction in which the crystal conducts best", "lowest_plasmon_eV": 16.5, "interband_onset_eV": null, "reflectance_percent": {"450 nm": 31, "550 nm": 28, "633 nm": 35, "650 nm": 37}, "permittivity_at_633_nm": {"ε1": 4.7, "ε2": 6.5}, "dip_in_reflectance": {"wavelength_nm": 500, "reflectance_percent": 27}, "interband_ε2": {"0.5 eV": 2.0, "0.75 eV": 4.0, "1 eV": 11, "1.25 eV": 15, "1.5 eV": 14, "2 eV": 6.4, "3 eV": 8.0, "5 eV": 9.8}, "colour_CIELAB": {"L*": 61, "a*": 8, "b*": -1, "C*": 8}, "sunlight_absorbed_by_an_opaque_piece_percent": 61, "daylight_through_a_10_nm_film_percent": 52, "width_of_hyperbolic_range_eV": 0.1, "absorption_of_a_small_sphere_in_water_um2_per_um3": {"400 to 700 nm": 13, "700 to 1350 nm": 6.0}, "mean_interband_ε2_from_800_to_2500_nm": 9.8}, "structure": {"cell": {"a": 6.889, "b": 3.986, "c": 7.849, "beta": 90.59}, "sites": [["Ga", "1a", 0, 0, 0], ["Zr", "1c", 0, 0, 0.5], ["Zr", "1h", 0.5, 0.5, 0.5], ["Te", "2m", 0.3324, 0, 0.2718], ["Te", "2n", 0.1703, 0.5, 0.73]], "relaxed_in": "r²SCAN+rVV10", "starting_structure": "a calculated one from the Alexandria database"}, "ground_state": {"method": "r²SCAN+rVV10", "program": "dft", "energy_above_hull_meV_per_atom": 111, "magnetic_order": "none"}, "notes_on_the_results": {"notes": ["The free electrons' plasma energy is 2.82 eV (3.3 along b, 3.2 along a and 1.7 along c). The plasmon is given for light polarised in the direction in which the crystal conducts best. That polarisation's ε₁ first rises through zero at 0.67 eV, but with an ε₂ of 5.7 that is too damped to count as a plasmon. The lowest zero that is sharp, or has little loss, is the plasmon at 16.50 eV.", "Up to 8 eV, the mean ε₂ of the transitions between bands has local peaks of 15 at 1.4 eV and 14 at 4.3 eV. For light polarised in the direction in which the crystal conducts best, the ε₂ of the transitions between bands is already over 1 at 0.3 eV, the lowest energy that is looked at, so no onset is given. A clear window, in which it stays under 1 just above the plasmon, is looked for only where the plasmon lies under 5 eV.", "At 633 nm, by axis, ε is −0.11 + 6.1i along a, 0.30 + 7.0i along b and 14 + 6.4i along c.", "Between 0.5 and 5 eV, a small sphere of it in water absorbs with its most prominent peak at 1.93 eV, where its cross-section for each volume is 18 μm² per μm³ and ε is −0.51 + 6.4i for the polarisation that absorbs most. By 5 eV that cross-section has risen further, to 49. The sphere's plasmon needs ε₁ near −3.5 and a small ε₂.", "From 0.53 eV to 0.63 eV the crystal is hyperbolic: ε₁ is negative for one polarisation and positive for another, and in both larger in size than ε₂. The loss matters least at 0.58 eV, where ε is −13 + 7.6i at 4° from a and 5.7 + 3.4i nearly perpendicular to the ab plane. Its lower end is set by the positive ε₁, and just beyond it ε is 3.6 + 3.9i nearly perpendicular to the ab plane. Its upper end is set by the negative ε₁, and just beyond it ε is −6.2 + 6.2i at 4° from a."]}, "run_times": {"this_property": ["r²SCAN+rVV10 single point with independent-particle optics (7 atoms, 280 k-points, 140-point k-mesh for the optics, 121 bands, k·p interpolation between the k-points): 62 s on 16 vCPUs (Intel Xeon)."]}}